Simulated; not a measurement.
{"formula": "LiCaPuO5", "space_group": "C2/c", "property": "magnetic ground state among collinear orders", "method": {"name": "r²SCAN", "program": "dft", "known_error": "On compounds of Ce, Yb and the actinides in our tests, it told rightly whether a magnet has a net moment or is an antiferromagnet in 29 of 41, and gave moments to 30 of 43 that have no magnetic order."}, "notes": ["The moments are spins alone, and a site's is that within a sphere whose radius is about 0.4 of its atom's shortest bond.", "A label such as O2 counts that element's sites, in the structure's order.", "The values with spin–orbit coupling rest on a further run, with no atom moved and the spins started along c. All the others leave it out. A small change in an actinide's spin doesn't show that the coupling matters little.", "A partly filled 5f shell has several states in r²SCAN, and a calculation can end in one that is up to 0.1 eV per atom above the lowest, with another gap and another ranking of the magnetic orders.", "The moments on plutonium are the spins alone, without the orbital moment, which opposes the spin and is usually as large or larger. The real moments on plutonium, and their order, may be quite different, or they may vanish.", "r²SCAN puts the filled 5f levels of plutonium too high and the empty ones too low, so the real gap may be much wider than r²SCAN's, as it was by 1.5 to 2 eV in our tests of three dioxides.", "With spin–orbit coupling a gap in r²SCAN is usually too narrow, so it needn't be nearer the real one than the gap without."], "caution": "Some of these results are doubtful; see the notes after them.", "structure": {"cell": {"a": 6.733, "b": 9.196, "c": 7.833, "beta": 114.55}, "sites": [["Li", "4e", 0, 0.0572, 0.25], ["Ca", "4e", 0, 0.4189, 0.25], ["Pu", "4c", 0.25, 0.25, 0], ["O", "4e", 0, 0.6664, 0.25], ["O", "8f", 0.0339, 0.203, 0.087], ["O", "8f", 0.2477, 0.445, 0.0991]], "relaxed_in": "r²SCAN", "starting_structure": "a calculated one from the Alexandria database"}, "values": {"magnetic_order": "antiferromagnetic", "kind_of_order_is_decided_in_this_method": true, "net_moment_μB_per_formula_unit": 0.0, "site_moments_μB": {"Pu": [1.06, -1.06], "O2": [0.05, -0.05], "O3": [0.06, -0.06]}, "with_spin_orbit": {"sizes_of_spin_moments_μB": {"Pu": 0.98}}, "without_it_on_the_same_k_points": {"sizes_of_spin_moments_μB": {"Pu": 1.06}}, "list_of_orders": [{"order": "spins opposed in all of the Pu–Pu pairs at 3.96 Å and all at 5.70 Å", "energy_meV_per_magnetic_atom": -4.1}, {"order": "the ground state's order (spins opposed in all of the Pu–Pu pairs at 3.96 Å and none at 5.70 Å)", "energy_meV_per_magnetic_atom": -4.0}, {"order": "spins opposed in all of the Pu–Pu pairs at 3.96 Å and half at 5.70 Å", "energy_meV_per_magnetic_atom": -3.9}, {"order": "spins opposed in half of the Pu–Pu pairs at 3.96 Å and all at 5.70 Å", "energy_meV_per_magnetic_atom": -2.0}, {"order": "parallel spins", "energy_meV_per_magnetic_atom": 0}]}, "ground_state": {"method": "r²SCAN", "program": "dft", "energy_above_hull_meV_per_atom": 23}, "notes_on_the_results": {"notes": ["By their coarse meshes of k-points, the list's energies can be several meV off.", "Spins are opposed in all of the Pu–Pu pairs at 3.96 Å and in none at 5.70 Å. The spins form alternating (001) layers, 3.6 Å apart.", "This is the lowest state found from nine collinear starts. The list's distances and energies, per Pu, are from rougher runs with fewer k-points, on the structure relaxed from parallel spins. With the full k-points, and relaxed only where that promised a gain, this state lies 4.0 meV per Pu below parallel spins. Relaxing this order promised next to no gain, so its structure is the one to which the parallel start relaxed. The list leaves out further states, from −1.9 up."]}}